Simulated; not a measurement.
{"formula": "TmRhGe", "space_group": "Pnma", "property": "orbital make-up of the electronic states", "method": {"name": "r²SCAN, with Löwdin's projections of the states", "program": "our DFT code", "known_error": "In our tests on 61 crystals, our DFT code and VASP agreed within 0.05 eV on a centre and 1 point on a share nine times in ten, but another choice of orbitals often changes a share by 10 to 60% of itself, and typically moves a centre by 0.1 eV, or by 0.3 for an early metal's d and 0.7 for a metal's p."}, "notes": ["Our DFT code projects the states on free atoms' orbitals, made orthogonal by Löwdin's method, and our own script averages over energy, so counts and shares are approximate.", "A shell's centre is the mean energy of the middle 80% of its filled states, over all its element's atoms, and its marks are the means around their 10% and 90% points. Its count includes its share of the bonds, so a formally empty shell has one too.", "Energies are from the Fermi level, and states are counted down to −12 eV, or −17 for Tm 5d, Ge 4s and Ge 4p. A shell may have gaps between its marks, so its centre is a mean and needn't be a level. Weight in a distant band can pull a mark far out, and the centre too.", "Densities of states are of both spins, and are converged to about 5%, except beside narrow peaks and in dips. Those at the Fermi level are averaged over about 0.1 eV, so beside a steep edge they take in its tail.", "The rest of the states lies in shells that aren't named, such as most elements' outer s, or in no orbital, as between the atoms. Most metals' empty p shells aren't projected on, so their neighbours' counts and shares take in part of that weight.", "The d shell of Tm is wide enough to take in part of the neighbours' states, so its weight in the filled states and at the Fermi level can be too high.", "The remaining notes are on the crystal's structure and ground state.", "Tm is calculated as trivalent, with its 4f electrons held in the core, so their moment and levels are left out. Its PAW file is pslibrary's, regenerated with an added f projector that was set by agreement with VASP."], "values": {"filled_shells": {"Tm 5d": {"electrons_per_atom": 2.1, "centre_eV": -2.72, "lower_mark_eV": -7.7, "upper_mark_eV": -0.5}, "Rh 4d": {"electrons_per_atom": 8.3, "centre_eV": -2.79, "lower_mark_eV": -4.5, "upper_mark_eV": -1.3}, "Ge 4s": {"electrons_per_atom": 1.3, "centre_eV": -9.32, "lower_mark_eV": -10.1, "upper_mark_eV": -5.5}, "Ge 4p": {"electrons_per_atom": 2.9, "centre_eV": -3.29, "lower_mark_eV": -5.1, "upper_mark_eV": -0.7}}, "states_at_the_fermi_level_per_eV_per_atom": 0.36, "mean_states_per_eV_per_atom_in_ranges_from_the_fermi_level": {"−1.5 to 0 eV": 0.59, "−0.3 to 0 eV": 0.45, "0 to 0.3 eV": 0.4, "0 to 1.5 eV": 0.47}, "shares_at_the_fermi_level_percent": {"Tm 5d": 35, "Rh 4d": 32, "Ge 4p": 25, "Ge 4s": 2, "the rest": 6}, "states_at_the_fermi_level_per_eV_per_atom_of_its_element": {"Tm 5d": 0.38, "Rh 4d": 0.34, "Ge 4s": 0.023, "Ge 4p": 0.27}}, "structure": {"cell": {"a": 6.81, "b": 4.248, "c": 7.477}, "sites": [["Tm", "4c", 0.0041, 0.25, 0.1968], ["Rh", "4c", 0.1555, 0.25, 0.5669], ["Ge", "4c", 0.2862, 0.25, 0.8939]], "relaxed_in": "r²SCAN", "starting_structure": "a calculated one from the Materials Project"}, "ground_state": {"method": "r²SCAN", "program": "our DFT code", "energy_above_hull_meV_per_atom": 0, "magnetic_order_without_4f_moments": "none"}, "notes_on_the_results": {"notes": ["Within 1.5 eV of the Fermi level the density of states, per eV and atom and averaged over about 0.1 eV, is highest (0.80) at −0.80 eV. Within 1.5 eV of the Fermi level it is lowest (0.31) at +1.45 eV."]}, "run_times": {"this_property": ["Our DFT code, r²SCAN single point with density of states (12 atoms, 225 k-points, 1,440-point k-mesh for the density of states): 40 s on 16 vCPUs (AMD EPYC)."]}}